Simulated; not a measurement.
{"formula": "BaLaPdS3", "space_group": "Cmcm", "property": "orbital make-up of the electronic states", "method": {"name": "r²SCAN+rVV10, with Löwdin's projections of the states", "program": "our DFT code", "known_error": "In our tests on 61 crystals, our DFT code and VASP agreed within 0.05 eV on a centre and 1 point on a share nine times in ten, but another choice of orbitals often changes a share by 10 to 60% of itself, and typically moves a centre by 0.1 eV, or by 0.3 for an early metal's d and 0.7 for a metal's p."}, "notes": ["Our DFT code projects the states on free atoms' orbitals, made orthogonal by Löwdin's method, and our own script averages over energy, so counts and shares are approximate.", "A shell's centre is the mean energy of the middle 80% of its filled states, over all its element's atoms, and its marks are the means around their 10% and 90% points. Its count includes its share of the bonds, so a formally empty shell has one too.", "Energies are from the Fermi level, and states are counted down to −12 eV, or −17 for Ba 5p, La 5d and S 3p. A shell may have gaps between its marks, so its centre is a mean and needn't be a level. Weight in a distant band can pull a mark far out, and the centre too.", "Densities of states are of both spins, and are converged to about 5%, except beside narrow peaks and in dips. Those at the Fermi level are averaged over about 0.1 eV, so beside a steep edge they take in its tail.", "The rest of the states lies in shells that aren't named, such as most elements' outer s, or in no orbital, as between the atoms. Most metals' empty p shells aren't projected on, so their neighbours' counts and shares take in part of that weight.", "The empty d shell of Ba is projected on for the shares, and not for the counts.", "The d shells of Ba and La are wide enough to take in part of the neighbours' states, so their weight in the filled states and at the Fermi level can be too high.", "The f shell of La is empty in the free atom, so its count is mixed in from other states, and its weight in the filled states and at the Fermi level depends much on the projection.", "These states are calculated without spin–orbit coupling, which would split Ba 5p."], "caution": "The crystal's structure or ground state is in some doubt; see the notes after the results.", "structure": {"cell": {"a": 4.109, "b": 13.612, "c": 10.742}, "sites": [["Ba", "4c", 0, 0.2528, 0.25], ["La", "4a", 0, 0, 0], ["Pd", "4c", 0, 0.521, 0.25], ["S", "4c", 0, 0.9272, 0.25], ["S", "8f", 0, 0.3599, 0.5709]], "relaxed_in": "r²SCAN+rVV10", "starting_structure": "a calculated one from the Alexandria database"}, "values": {"filled_shells": {"Ba 5p": {"electrons_per_atom": 6.0, "centre_eV": -12.54, "lower_mark_eV": -13.3, "upper_mark_eV": -11.5}, "La 5d": {"electrons_per_atom": 1.9, "centre_eV": null, "lower_mark_eV": null, "upper_mark_eV": -0.7}, "La 4f": {"electrons_per_atom": 0.2, "centre_eV": -1.49, "lower_mark_eV": -4.3, "upper_mark_eV": -0.2}, "Pd 4d": {"electrons_per_atom": 9.1, "centre_eV": -2.39, "lower_mark_eV": -4.3, "upper_mark_eV": -0.4}, "S 3p": {"electrons_per_atom": 4.9, "centre_eV": -2.56, "lower_mark_eV": -4.4, "upper_mark_eV": -0.6}}, "states_at_the_fermi_level_per_eV_per_atom": 0.72, "mean_states_per_eV_per_atom_in_ranges_from_the_fermi_level": {"−1.5 to 0 eV": 0.87, "−0.3 to 0 eV": 0.96, "0 to 0.3 eV": 0.5, "0 to 1.5 eV": 0.11}, "shares_at_the_fermi_level_percent": {"S 3p": 47, "Pd 4d": 40, "La 5d": 5, "Ba 5d": 3, "La 4f": 2, "the rest": 3}, "states_at_the_fermi_level_per_eV_per_atom_of_its_element": {"Ba 5d": 0.11, "La 5d": 0.22, "La 4f": 0.1, "Pd 4d": 1.72, "S 3p": 0.67}}, "ground_state": {"method": "r²SCAN+rVV10", "program": "our DFT code", "energy_above_hull_meV_per_atom": 95, "magnetic_order": "none", "kind_of_order_is_decided_in_this_method": false}, "notes_on_the_results": {"notes": ["Part of La 5d lies far down, among the s bands, which pull its lower mark down to −11.9 eV, and can pull its centre too, which comes out at −3.48 eV, so neither is given as a value.", "Within 1.5 eV of the Fermi level the density of states, per eV and atom and averaged over about 0.1 eV, is highest (1.38) at −1.20 eV. It stays above half of that from −1.68 to −1.02 eV, which reaches beyond those 1.5 eV. Within 1.5 eV of the Fermi level it is lowest (0.000) at +1.15 eV.", "The remaining notes are on the crystal's structure and ground state.", "The magnetic order is undecided, since the lowest states are too close to rank with confidence."]}, "run_times": {"this_property": ["Our DFT code, r²SCAN+rVV10 single point with density of states, 2 runs (12 atoms, 324 k-points, 1,734-point k-mesh for the density of states): 70 to 82 s each on 16 vCPUs (Intel Xeon).", "Of these, the runs added for the analysis of the shells (methods run: r²SCAN+rVV10) used 22 vCPU-minutes.", "Of these, the runs added for the analysis of the Fermi level (methods run: r²SCAN+rVV10) used 19 vCPU-minutes.", "A calculation may also rest on runs that weren't added for it."]}}